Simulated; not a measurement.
{"material": "amorphous Hf₃₆Zr₂₈Y₂₀Sc₁₆ oxide", "nominal_atomic_percent": {"Hf": 12.77, "O": 64.54, "Sc": 5.67, "Y": 7.09, "Zr": 9.93}, "how_its_cells_were_made": "The learned potential PET-MAD-S 1.6 cooled 6 melts of about 101 atoms (starting temperature 3900 to 4500 K) at 86 to 290 K/ps, with its pressure corrected to DFT's, to 45% of their starting temperature, and then to 300 K in a few ps. VASP, in r²SCAN+rVV10 without spin, then relaxed each glass's atoms and volume at 0 K. Springs kept the hot anions from pairing. So fast a quench leaves more disorder than a real glass has, and the composition may really crystallise or unmix.", "cell": "Number 6 of 6. One cell's values scatter about the glass's.", "atoms_in_the_cell": {"Hf": 12, "O": 65, "Sc": 7, "Y": 7, "Zr": 10}, "structure": {"method": "A learned potential's quench, last relaxed in r²SCAN+rVV10 by our DFT code.", "cubic_cell_side_angstrom": 10.767, "positions_angstrom": {"Hf": [[6.68, 7.97, 0.96], [4.15, 6.16, 1.05], [1.18, 9.66, 2.73], [8.22, 9.9, 6.2], [10.21, 1.56, 8.55], [0.96, 9.33, 9.82], [6.79, 2.39, 4.46], [2.4, 6.4, 8.51], [6.76, 4.8, 9.75], [2.73, 5.85, 4.22], [2.37, 2.24, 4.57], [7.7, 4.87, 6.19]], "O": [[1.36, 2.71, 2.8], [2.73, 4.47, 8.02], [1.06, 8.66, 0.91], [7.92, 8.61, 4.6], [5.67, 1.47, 1.16], [2.32, 10.75, 10.23], [6.83, 2.82, 9.7], [8.27, 1.26, 2.59], [7.97, 5.87, 4.3], [6.02, 1.9, 6.56], [6.61, 3.42, 2.57], [4.47, 1.96, 3.89], [4.26, 7.27, 8.01], [6.83, 6.79, 6.51], [4.26, 2.48, 8.73], [0.62, 2.62, 5.54], [2.84, 5.84, 10.36], [10.13, 8.68, 2.97], [3.29, 1.8, 6.36], [1.49, 2.15, 9.14], [2.84, 4.11, 5.17], [4.64, 0.01, 8.91], [2.93, 10.18, 6.62], [6.15, 9.5, 2.26], [4.83, 4.23, 0.35], [4.47, 8.3, 0.73], [8.41, 9.24, 0.97], [6.16, 9.66, 6.96], [8.14, 4.24, 0.46], [8.5, 5.75, 9.11], [5.89, 6.43, 10.53], [6.36, 4.6, 7.8], [4.39, 6.59, 4.94], [2.9, 7.15, 2.52], [0.7, 5.79, 3.81], [8.24, 8.58, 7.93], [6.06, 4.16, 5.19], [7.04, 0.32, 4.74], [1.13, 3.75, 0.25], [9.97, 8.21, 9.8], [4.88, 9.01, 4.7], [10.13, 8.59, 6.34], [9.72, 0.11, 5.2], [6.62, 8.82, 9.86], [8.46, 3.13, 5.15], [7.37, 0.55, 10.26], [0.26, 0.49, 1.95], [3.25, 4.69, 2.46], [3.14, 10.17, 2.27], [3.13, 2.09, 0.73], [10.52, 5.82, 0.83], [10.36, 0.06, 10.03], [0.42, 5.77, 8.72], [9.8, 2.39, 10.49], [5.64, 6.85, 2.53], [1.97, 6.38, 6.29], [1.66, 8.28, 8.3], [9.73, 3.85, 2.65], [1.41, 0.41, 4.29], [0.77, 0.19, 7.74], [9.62, 5.77, 6.4], [8.17, 6.79, 1.67], [9.96, 3.48, 8.1], [8.59, 0.46, 7.89], [1.68, 8.64, 4.59]], "Sc": [[3.03, 3.63, 9.92], [7.99, 10.03, 3.01], [9.9, 7.76, 1.11], [8.04, 4.94, 2.45], [9.73, 7.1, 8.01], [6.16, 1.38, 8.56], [6.36, 7.17, 4.57]], "Y": [[3.33, 8.13, 6.19], [4.88, 0.22, 5.6], [4.51, 3.7, 6.77], [9.85, 7.2, 4.62], [4.42, 10.59, 0.34], [0.72, 4.46, 6.69], [10.13, 1.91, 3.82]], "Zr": [[7.63, 2.11, 0.76], [4.25, 8.62, 2.84], [0.75, 4.59, 2.14], [8.47, 9.78, 9.67], [4.56, 2.92, 1.97], [0.77, 10.06, 5.91], [1.08, 1.62, 0.51], [10.0, 4.5, 10.02], [6.17, 8.0, 8.05], [2.9, 0.86, 8.21]]}}, "density": {"method": "The volume that VASP's r²SCAN+rVV10 gave after the learned potential's quench.", "known_error": "It was 4% from the measured density (root mean square) in 45 oxide glasses and dense films.", "g_per_cm3": 6.69}, "thermal_conductivity": {"method": "Calculated by the harmonic theory of Allen and Feldman, in r²SCAN+rVV10 without spin, by our plane-wave PAW DFT code. That relaxed the cell's atoms again at its volume, to 0.003 eV/Å, and found its force constants by perturbation theory, at 500 eV and Γ. They were interpolated to 4×4×4 wavevectors, with the long-ranged forces of the Born charges. A mode's diffusivity sums its couplings to the others by the heat flux, and we gave that sum's delta function a Gaussian's standard deviation of 1.1 meV, which is four spacings of the lower half of the modes. The modes have Bose–Einstein statistics, and the structure is frozen at every temperature. Anharmonicity, the long free paths of sound waves, any electrons' heat and a film's interfaces are left out.", "known_error": "It usually reads low, and it failed its check on films. For about 55 bulk oxide glasses at room temperature, it gave a median 0.8 of the measured value, and 0.65 to 1.1 for eight in ten. About a quarter of those were measured as diffusivities, which we multiplied by our own heat capacities. For 19 oxide and nitride films the median was 0.8 too, but that range was 0.5 to 1.6, and it predicted the changes between one laboratory's films no better than assuming none. In–Zn and In–Ga–Zn oxides read 0.45 to 0.75, and no oxide of Hf or Zr could be checked. Other temperatures are nearly unchecked, and the cold values can be much lower still, as Si₃N₄'s was at 100 K.", "cautions": ["Some of these results are doubtful; see the notes after them."], "at_300_k_w_per_m_k": 0.932, "along_x_y_and_z_at_300_k_w_per_m_k": [0.887, 0.98, 0.929], "by_temperature_w_per_m_k": {"100 K": 0.448, "150 K": 0.638, "200 K": 0.774, "250 K": 0.867, "300 K": 0.932, "400 K": 1.01, "500 K": 1.05, "600 K": 1.08}, "notes_on_the_results": {"cautions": ["In this cell, the Bragg reflections are near or over our limit for a glass, so there may be some crystalline order."]}}, "dielectric_response": {"method": "Perturbation theory in r²SCAN+rVV10 by our DFT code, on a shifted 2×2×2 mesh, with the ions' part from the harmonic modes at Γ. One soft mode can dominate that part in a cell.", "known_error": "These weren't themselves checked against measurements. In 356 oxide cells both constants were a median 2% above those of a method in VASP, whose static constant erred by about 25% against measured oxides. That one was 1.6 to 1.8 times too high for five of nine films with much La or Zr, and only 0.4 to 0.6 of the four highest measured constants, those of Nb₂O₅, SrTa₂O₆, LaLuO₃ and a bismuth borate.", "electronic_dielectric_constant": 4.48, "static_dielectric_constant": 23.8, "mean_born_charges_e": {"Hf": 4.98, "O": -2.54, "Sc": 3.92, "Y": 3.92, "Zr": 5.07}}, "notes_on_the_results": {"remarks": ["1 of the 6 melts showed Bragg peaks at first, and ended amorphous only when cooled again, faster."]}, "run_times": ["r²SCAN+rVV10 relaxation, perturbation theory with a field and Allen–Feldman sums in our DFT code (101 atoms): 574 s on 16 vCPUs (AMD EPYC)."]}